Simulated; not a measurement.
{"formula": "LaBeTiN3", "space_group": "P2_1/m", "property": "relaxed structure and formation energy", "method": {"name": "r²SCAN", "program": "dft", "known_error": "On compounds other than oxides and halides in our tests, it missed measured formation enthalpies by 0.06 eV per atom and volumes by 1.6% on average. Its competing phases and elements may have used any of our builds. Put on one zero, their energies agreed within 0.13 meV per atom in nine of ten, but about one magnetic run in fifty ended in another state."}, "notes": ["A learned potential took the relaxation's first steps, and DFT finished it. No distortion of lower symmetry was looked for, except any that an order of spins or orbitals brings, so the crystal may be unstable against one.", "The hull is built from a list of measured and predicted phases of these elements, in the same method. Most of those were relaxed by a learned potential and then loosely by DFT, which in a few left the potential's cell as it was.", "In our tests the cohesive energies of 22 transition metals missed by 0.4 eV per atom on average, and a compound carries its elements' errors in proportion.", "A label such as N1 counts that element's sites, in the structure's order.", "Our list of phases has no other structure of this formula, so none was compared."], "caution": "Some of these results are doubtful; see the notes after them.", "structure": {"cell": {"a": 6.796, "b": 3.158, "c": 6.878, "beta": 107.52}, "sites": [["La", "2e", 0.2101, 0.25, 0.2397], ["Be", "2e", 0.0859, 0.25, 0.6036], ["Ti", "2e", 0.6691, 0.25, 0.151], ["N", "2e", 0.1332, 0.25, 0.8603], ["N", "2e", 0.5448, 0.25, 0.8429], ["N", "2e", 0.8259, 0.25, 0.4655]], "relaxed_in": "r²SCAN", "before_relaxation": {"source": "a calculated one from the Alexandria database", "space_group": "P2_1/m", "cell": {"a": 6.804, "b": 3.169, "c": 6.893, "beta": 107.3}, "sites": [["La", "2e", 0.2084, 0.25, 0.2386], ["Be", "2e", 0.0871, 0.25, 0.6036], ["Ti", "2e", 0.6686, 0.25, 0.151], ["N", "2e", 0.1325, 0.25, 0.8607], ["N", "2e", 0.5462, 0.25, 0.8421], ["N", "2e", 0.8252, 0.25, 0.4668]]}}, "values": {"formation_energy_eV_per_atom": -1.518, "energy_above_hull_meV_per_atom": 34, "cohesive_energy_eV_per_atom": 5.98, "band_gap_eV": 0.62, "gap_is_direct": false, "least_direct_gap_eV": 0.68, "density_g_per_cm3": 5.61, "volume_Å3_per_atom": 11.73, "magnetic_order": "none", "dimensions_of_bonding": 3, "is_polar": false, "nearest_neighbours_Å": {"Be–N": 1.7, "Ti–N": 2.03, "La–N": 2.48}, "neighbours": {"La": "7 N at 2.48 to 2.73 Å, 3 Be (1 at 2.87 and 2 at 3.00 Å), 4 La (2 at 3.16 and 2 at 3.98 Å) and 4 Ti (1 at 3.35, 2 at 3.42 and 1 at 3.54 Å) [1 more N at 3.42 Å]", "Be": "4 N (1 at 1.70, 1 at 1.74 and 2 at 1.80 Å) [BeN₄ tetrahedron, angles 103 to 122°]", "Ti": "6 N at 2.03 to 2.16 Å, 3 Be (2 at 2.53 and 1 at 3.52 Å), 4 Ti (2 at 3.04 and 2 at 3.16 Å) and 4 La (1 at 3.35, 2 at 3.42 and 1 at 3.54 Å) [TiN₆ octahedron, angles 84 to 98°]", "N1": "1 Be at 1.70 Å, 2 Ti at 2.09 Å and 3 La (1 at 2.50 and 2 at 2.73 Å)", "N2": "3 Ti (1 at 2.03 and 2 at 2.16 Å) and 2 La at 2.48 Å", "N3": "3 Be (1 at 1.74 and 2 at 1.80 Å), 1 Ti at 2.10 Å and 2 La at 2.64 Å"}, "shortest_distances_of_other_pairs_Å": {"Be–Be": 2.21}, "lowest_mixture_of_other_formulas": [{"formula": "La3Ti2N6", "space_group": "I4/mmm", "share_of_atoms": 0.611, "formation_energy_eV_per_atom": -1.632, "structure_is_from": "Alexandria"}, {"formula": "Be3N2", "space_group": "Ia-3", "share_of_atoms": 0.278, "formation_energy_eV_per_atom": -1.219, "structure_is_from": "the Materials Project"}, {"formula": "TiN", "space_group": "Fm-3m", "share_of_atoms": 0.111, "formation_energy_eV_per_atom": -1.943, "structure_is_from": "the Materials Project"}], "energy_above_that_mixture_meV_per_atom": 34}, "notes_on_the_results": {"notes": ["With a gap as narrow as this crystal's, r²SCAN can put the wrong valley lowest, as it does in Ge.", "Through its 7 N, La shares faces with 2 La, edges with 2 La, 3 Be and 4 Ti, and corners with 3 Be and 6 Ti. Through its 4 N, Be shares edges with 3 La, 2 Be and 2 Ti, and corners with 3 La, 2 Be (Be–N–Be 122°) and 1 Ti. Through its 6 N, Ti shares edges with 4 La, 2 Be and 4 Ti, and corners with 6 La and 1 Be.", "The formation energy is relative to double hcp La, hcp Be, ω-Ti (lower in r²SCAN than its usual form) and N₂ molecules.", "No lower state came from starting with parallel or opposed spins.", "The band gap is indirect, from the zone-boundary point k = (0.5, 0, −0.5) to a point near k = (0.01, 0, −0.18). The least direct gap lies at Γ. Here k is in the reciprocal axes of the conventional cell.", "At its size, the gap in r²SCAN is typically 20 to 40% too narrow, by our tests, and can be under half the real one."]}, "run_times": {"relaxation_and_ground_state": ["The learned potential PET-MAD, first guess at the structure, which DFT may not use (12 atoms): 11 s on 4 vCPUs (AMD EPYC).", "r²SCAN single point, 5 runs (12 atoms): from 10 s (80 k-points, light settings) to 24 s (80 k-points, spin-polarised, light settings) on 4 vCPUs (Intel Xeon), summing to 95 s.", "r²SCAN relaxation (12 atoms, 144 k-points, 7 steps): 12 s on 16 vCPUs (Intel Xeon).", "r²SCAN single point with band energies (12 atoms, 150 k-points, bands at 262 k-points): 16 s on 16 vCPUs (Intel Xeon).", "r²SCAN single point with band energies, 2 runs (12 atoms, 150 k-points): 12 s (bands at 22 k-points) and 13 s (bands at 11 k-points) on 4 vCPUs (Intel Xeon).", "Together these used 16 vCPU-minutes."]}}